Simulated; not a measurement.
{"formula": "Lu2Si2O7", "space_group": "P4_32_12", "property": "piezoelectric response", "method": {"name": "r²SCAN, from the Berry phases and stresses of strained cells, the Born charges and the vibrations at Γ, at 0 K", "program": "dft", "known_error": "In our tests of r²SCAN on three crystals like wurtzite, d₃₃ was 2 to 20% from the measured one, and a soft crystal's coefficients, or those whose electrons' and atoms' parts largely cancel, can be much further off."}, "notes": ["The coefficients are the independent ones of one domain, in Voigt's notation, with x along a and y in the plane of a and b. e is for a held strain, and d for a free crystal.", "The remaining notes are on the crystal's structure and ground state.", "A real form can lie above another if it is made at high pressure or temperature. DFT can also misrank two forms, as r²SCAN puts rutile above anatase, and hcp Co above bcc.", "The gap in r²SCAN is typically 20 to 30% too narrow, by our tests."], "caution": "Some of these results are doubtful; see the notes after them.", "structure": {"cell": {"a": 6.556, "c": 11.953}, "sites": [["Lu", "8b", 0.1247, 0.3523, 0.3841], ["Si", "8b", 0.0987, 0.1528, 0.8721], ["O", "4a", 0.185, 0.185, 0], ["O", "8b", 0.0286, 0.0684, 0.6248], ["O", "8b", 0.0535, 0.6649, 0.3238], ["O", "8b", 0.1385, 0.3058, 0.2017]], "relaxed_in": "r²SCAN", "starting_structure": "a measured one from the Crystallography Open Database"}, "values": {"largest_longitudinal_e_C_per_m2": 0.0, "largest_longitudinal_d_pC_per_N": 0.0, "largest_shear_d_pC_per_N": 1.4, "size_of_hydrostatic_d_pC_per_N": 0.0, "largest_longitudinal_g_mV_m_per_N": 0.0, "largest_thickness_coupling_k2_percent": 0.0, "largest_shear_thickness_coupling_k2_percent": 0.0, "largest_clamped_film_e31f_C_per_m2": 0.08, "largest_harvesting_figure_GPa": 0.1, "e_C_per_m2": {"e14": 0.08}, "d_pC_per_N": {"d14": 1.4}, "elastic_constants_GPa": {"C11": 320, "C12": 104, "C13": 85.9, "C33": 348, "C44": 58.6, "C66": 76.5}}, "ground_state": {"method": "r²SCAN", "program": "dft", "energy_above_hull_meV_per_atom": 9, "magnetic_order": "none"}, "notes_on_the_results": {"notes": ["Its symmetry allows a shear response alone, and no longitudinal one. Of e₁₄, +0.01 comes from the electrons with the atoms held, and +0.07 from the atoms' shifts, to which the vibration at 1010 cm⁻¹ (66% O and 34% Si, by kinetic energy) gives +0.13.", "A plate's most nearly longitudinal thickness vibration has a coupling k² of under 0.1%, however the plate is cut. A shear thickness vibration's k² is under 0.1% in any cut.", "In a film that its substrate holds in the plane, the transverse coefficient e₃₁,f, which is the charge on its faces for a stretch in the plane, is up to 0.08 C/m² in size, with the film's normal along (x, y, z) = (0.37, 0.92, 0.10). With that normal, e₃₁,f is +0.08 C/m² for a stretch along (x, y, z) = (−0.69, 0.20, 0.70), against −0.08 for one across that. Of the +0.08, +0.01 comes from the electrons with the atoms held, and +0.07 from the atoms' shifts, to which the vibration at 1010 cm⁻¹ (66% O and 34% Si, by kinetic energy) gives +0.13. The harvesting figure e₃₁,f²/ε is up to 0.1 GPa, with the normal along (x, y, z) = (0.37, 0.92, 0.10), where the film's relative permittivity is 9.0.", "The largest shear coefficient of any cut is 1.4 pC/N in size, with the field along any direction normal to c, and the shear in the plane normal to the field. The crystal isn't polar, so an equal pressure on all sides gives no polarisation.", "No total e here reaches 0.1 C/m², and two programs' values can differ by 0.02 C/m², so e and the figures that follow from it are rough.", "The remaining notes are on the crystal's structure and ground state.", "The crystal lies 9 meV per atom above another structure of this formula, a measured one (COD 8100597) in space group C2/m."]}, "run_times": {"this_property": ["r²SCAN DFPT Γ-point phonons, permittivity and Born charges with their ground state (44 atoms, 16 k-points, further k-points of its own for the field's response): 2.8 min on 16 vCPUs (AMD EPYC).", "r²SCAN single point with Berry-phase polarisation (44 atoms, 48 k-points): 5.2 min on 4 vCPUs (AMD EPYC).", "r²SCAN single point with Berry-phase polarisation, 4 runs (44 atoms, 48 k-points): 2.1 to 3.1 min each on 16 vCPUs (AMD EPYC), summing to 11 min.", "Together these used 3.9 vCPU-hours."]}}